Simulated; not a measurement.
{"formula": "BaHfGe2O7", "space_group": "C2", "property": "Raman spectrum", "method": {"name": "harmonic modes at Γ, from force constants, Born charges and Raman tensors by perturbation theory in r²SCAN, with Placzek's formula for a powder's areas at 532 nm and 300 K, off resonance", "program": "The DFT code, with our own scripts for the modes, their symmetries and their areas", "known_error": "In our tests on 40 insulators, half of 110 measured Raman lines were met within 1.4%, and nine in ten within 7%; the line of largest area was the one that is measured strongest in 8 of 10 crystals (whose spectra we took from memory), and no efficiency was set against a measured one."}, "notes": ["Strongest means of largest area. Widths aren't calculated, and a narrow line may stand taller.", "Only a few kinds of bond are examined in naming a mode's motion, so it may also stretch others.", "Polar modes are given at their transverse frequencies, with only the Raman area that is scattered within about 15 cm⁻¹ of those. Their longitudinal and oblique waves scatter at other frequencies, and are left out of the lines, the total and the shares.", "Stability away from Γ wasn't calculated.", "The values leave out spin–orbit coupling.", "The remaining notes are on the crystal's structure and ground state.", "The gap in r²SCAN is typically 20 to 30% too narrow, by our tests."], "values": {"lines_allowed_by_symmetry": 30, "strongest_line_cm-1": 872, "strongest_line_percent_of_area": 17, "strongest_line_efficiency_1e-9_per_cm_per_sr": 61, "total_efficiency_1e-9_per_cm_per_sr": 350, "lines": [{"frequency_cm-1": 44, "symmetry": "B", "area_percent_of_strongest": null, "kinetic_energy_and_motion": "Ba 56%, O 22%, Hf 17%"}, {"frequency_cm-1": 108, "symmetry": "A", "area_percent_of_strongest": 39, "kinetic_energy_and_motion": "Ba 44%, O 26%, Hf 16%"}, {"frequency_cm-1": 118, "symmetry": "B", "area_percent_of_strongest": 3, "kinetic_energy_and_motion": "Ba 49%, Ge 22%, O 16%"}, {"frequency_cm-1": 149, "symmetry": "B", "area_percent_of_strongest": 1, "kinetic_energy_and_motion": "O 66%, Ba 17%; bends Ge₂O₇ groups"}, {"frequency_cm-1": 159, "symmetry": "A", "area_percent_of_strongest": 25, "kinetic_energy_and_motion": "O 59%, Ge 33%; bends Ge₂O₇ groups"}, {"frequency_cm-1": 162, "symmetry": "B", "area_percent_of_strongest": 9, "kinetic_energy_and_motion": "O 53%, Ge 34%"}, {"frequency_cm-1": 184, "symmetry": "A", "area_percent_of_strongest": 19, "kinetic_energy_and_motion": "O 67%, Hf 26%; bends Ge₂O₇ groups"}, {"frequency_cm-1": 190, "symmetry": "B", "area_percent_of_strongest": 8, "kinetic_energy_and_motion": "O 36%, Hf 29%, Ge 27%"}, {"frequency_cm-1": 204, "symmetry": "A", "area_percent_of_strongest": 4, "kinetic_energy_and_motion": "O 43%, Ge 31%, Ba 21%"}, {"frequency_cm-1": 221, "symmetry": "B", "area_percent_of_strongest": 5, "kinetic_energy_and_motion": "O 47%, Hf 39%"}, {"frequency_cm-1": 255, "symmetry": "A", "area_percent_of_strongest": 8, "kinetic_energy_and_motion": "O 45%, Ge 42%; bends Ge₂O₇ groups"}, {"frequency_cm-1": 273, "symmetry": "B", "area_percent_of_strongest": 3, "kinetic_energy_and_motion": "O 74%, Ge 22%; bends Ge₂O₇ groups"}, {"frequency_cm-1": 295, "symmetry": "B", "area_percent_of_strongest": 8, "kinetic_energy_and_motion": "O 55%, Ge 30%"}, {"frequency_cm-1": 304, "symmetry": "A", "area_percent_of_strongest": 4, "kinetic_energy_and_motion": "O 76%, Ge 21%; bends Ge₂O₇ groups"}, {"frequency_cm-1": 324, "symmetry": "B", "area_percent_of_strongest": 5, "kinetic_energy_and_motion": "O 77%, Ge 18%; bends Ge₂O₇ groups"}, {"frequency_cm-1": 338, "symmetry": "A", "area_percent_of_strongest": 11, "kinetic_energy_and_motion": "O 68%, Ge 31%; bends Ge₂O₇ groups"}, {"frequency_cm-1": 339, "symmetry": "B", "area_percent_of_strongest": 6, "kinetic_energy_and_motion": "O 82%, Ge 15%; bends Ge₂O₇ groups"}, {"frequency_cm-1": 372, "symmetry": "A", "area_percent_of_strongest": 16, "kinetic_energy_and_motion": "O 69%, Ge 29%; bends Ge₂O₇ groups"}, {"frequency_cm-1": 385, "symmetry": "A", "area_percent_of_strongest": 30, "kinetic_energy_and_motion": "O 88%; bends Ge₂O₇ groups"}, {"frequency_cm-1": 388, "symmetry": "B", "area_percent_of_strongest": 45, "kinetic_energy_and_motion": "O 91%; bends Ge₂O₇ groups"}, {"frequency_cm-1": 450, "symmetry": "B", "area_percent_of_strongest": 8, "kinetic_energy_and_motion": "O 82%; bends Ge₂O₇ groups"}, {"frequency_cm-1": 452, "symmetry": "A", "area_percent_of_strongest": 10, "kinetic_energy_and_motion": "O 76%, Ge 24%; stretches Ge–O symmetrically"}, {"frequency_cm-1": 502, "symmetry": "A", "area_percent_of_strongest": 49, "kinetic_energy_and_motion": "O 91%; bends Ge₂O₇ groups"}, {"frequency_cm-1": 709, "symmetry": "B", "area_percent_of_strongest": 14, "kinetic_energy_and_motion": "O 89%; stretches Ge–O"}, {"frequency_cm-1": 728, "symmetry": "A", "area_percent_of_strongest": 36, "kinetic_energy_and_motion": "O 89%; stretches Ge–O antisymmetrically"}, {"frequency_cm-1": 729, "symmetry": "B", "area_percent_of_strongest": 64, "kinetic_energy_and_motion": "O 88%; stretches Ge–O antisymmetrically"}, {"frequency_cm-1": 749, "symmetry": "B", "area_percent_of_strongest": 5, "kinetic_energy_and_motion": "O 84%, Ge 16%; stretches Ge–O antisymmetrically"}, {"frequency_cm-1": 769, "symmetry": "A", "area_percent_of_strongest": 35, "kinetic_energy_and_motion": "O 85%, Ge 15%; stretches Ge–O antisymmetrically"}, {"frequency_cm-1": 841, "symmetry": "B", "area_percent_of_strongest": 8, "kinetic_energy_and_motion": "O 99%; stretches Ge–O"}, {"frequency_cm-1": 872, "symmetry": "A", "area_percent_of_strongest": 100, "kinetic_energy_and_motion": "O 97%; stretches Ge–O symmetrically"}], "optical_modes_by_where_symmetry_allows_them": {"Raman and infrared": "14A + 16B"}, "mean_electronic_permittivity": 3.48}, "structure": {"cell": {"a": 7.376, "b": 8.92, "c": 4.867, "beta": 99.07}, "sites": [["Ba", "2a", 0, 0, 0], ["Hf", "2a", 0, 0.5867, 0], ["Ge", "4c", 0.2142, 0.2646, 0.4328], ["O", "2b", 0, 0.1857, 0.5], ["O", "4c", 0.1346, 0.7647, 0.2578], ["O", "4c", 0.1658, 0.4292, 0.2378], ["O", "4c", 0.2045, 0.6263, 0.7727]], "relaxed_in": "r²SCAN", "starting_structure": "a calculated one from the Alexandria database"}, "ground_state": {"method": "r²SCAN", "program": "dft", "energy_above_hull_meV_per_atom": 49, "magnetic_order": "none"}, "notes_on_the_results": {"notes": ["Its lines under 50 cm⁻¹ aren't counted among the strongest, in the shares or in the efficiencies. They lie close to the laser's own line, and their areas go nearly as the inverse square of an unsure frequency. As calculated, and in percent of the strongest line above 50 cm⁻¹, the area is 5 at 44 cm⁻¹.", "In the vibration at 872 cm⁻¹, with the largest move of an atom taken as 0.1 Å, the first-order changes of length include −0.01 to +0.10 Å for Ge–O (1.73 to 1.81 Å long, and changing most at 1.75), −0.09 to −0.06 Å for Hf–O (2.04 to 2.17 Å long, and changing most at 2.04) and −0.03 to 0.00 Å for Ba–O (2.55 to 2.95 Å long, and changing most at 2.56).", "For the three strongest lines above 50 cm⁻¹, the sites with at least 15% of the kinetic energy are: O4 (46%), O2 (27%) and O3 (24%) in the A line at 872 cm⁻¹; O3 (64%) and O4 (19%) in the B line at 729 cm⁻¹; O4 (54%) and O1 (22%) in the A line at 502 cm⁻¹. An element's sites are numbered in the structure's order."]}, "run_times": {"this_property": ["r²SCAN DFPT Γ-point phonons, permittivity and Born charges with their ground state (11 atoms, 64 k-points, further k-points of its own for the field's response): 61 s on 16 vCPUs (Intel Xeon).", "r²SCAN DFPT Raman tensors and χ⁽²⁾ with their ground state (11 atoms, 36 k-points, 80-point k-mesh for the density and further k-points of its own for the field's response): 2.2 min on 16 vCPUs (Intel Xeon).", "Together these used 52 vCPU-minutes."]}}